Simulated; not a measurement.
{"formula": "AlF3", "space_group": "Pm-3m", "property": "point defect", "of": {"defect": "F vacancy"}, "method": {"name": "r²SCAN supercell at one k-point, searched from several starting structures in PBEsol, corrected for its size, and set against HSE06's band edges", "program": "VASP 6.6.1, with our DFT code for the band edges and the permittivity, and pydefect 0.10.1 for the correction", "known_error": "Seven anion vacancies' levels were 0.6 eV from measured ones on average; formation energies were 0.5 eV off for Schottky and Frenkel pairs, nearly all in halides, and a like calculation of neutral oxygen vacancies was 0.8 eV off."}, "notes": ["Charges from +1 to −1 were calculated, in a supercell of 64 atoms whose images lie 10.2 Å apart. There, at one mean-value k-point, away from Γ, VASP relaxed seven defect structures with PBEsol, and then, with r²SCAN, the best at each charge that the defect held. A relaxation stops, often at its first step in the second functional, once it is predicted to gain under 4 meV more in the first or 8 meV in the second, and that gain is counted. One that runs out of steps may have up to 50 meV left. The size correction (after Kumagai and Oba) uses a static permittivity of 4.6.", "The remaining notes are on the crystal's structure and ground state.", "A real form can lie above another if it is made at high pressure or temperature. DFT can also misrank two forms, as r²SCAN puts rutile above anatase, and hcp Co above bcc.", "The gap of a halide in r²SCAN is typically 25 to 35% too narrow, by our tests."], "caution": "Some of these results are doubtful; see the notes after them.", "values": {"host_band_gap_eV": 10.12, "stable_charges": [1, 0, -1], "transition_levels": [{"charges": "+1/0", "above_valence_band_eV": 6.98, "below_conduction_band_eV": 3.13}, {"charges": "0/-1", "above_valence_band_eV": 7.7, "below_conduction_band_eV": 2.41}], "formation_energy_with_fermi_level_at_valence_band_top_eV": {"+1": -4.86, "0": 2.12, "-1": 9.83}, "formation_energy_with_fermi_level_in_mid_gap_eV": 0.2, "growth_for_these_energies": {"favours_the_defect": "most", "chemical_potentials_from_elements_at_0_K_eV": {"F": -5.15}, "in_equilibrium_with": ["elemental Al"]}, "opposite_growth": {"chemical_potentials_from_elements_at_0_K_eV": {"F": -1.09}, "in_equilibrium_with": ["F₂ gas at 1000 K and 1 bar"], "adds_to_formation_energy_eV": 4.06}, "unpaired_electrons": {"+1": 0, "0": 1, "-1": 0}, "capture_of_a_carrier": {"charge_before": 0, "captures": "hole", "zero_phonon_line_eV": 6.98, "relaxation_energy_eV": 2.65, "mean_phonon_energy_meV": 63, "huang_rhys_factor": 42.1, "classical_barrier_to_nonradiative_capture_eV": 1.76, "emission_peak_if_radiative_eV": 4.33, "emission_width_at_300_K_eV": 1.05}}, "structure": {"cell": {"a": 3.596}, "sites": [["Al", "1a", 0, 0, 0], ["F", "3d", 0.5, 0, 0]], "relaxed_in": "r²SCAN", "starting_structure": "a calculated one from the Materials Project"}, "ground_state": {"method": "r²SCAN", "program": "our DFT code", "energy_above_hull_meV_per_atom": 10, "magnetic_order": "none"}, "notes_on_the_results": {"notes": ["The perfect crystal gains by a distortion that a defect or a carrier set off in another calculation, so it is probably unstable at 0 K, and these numbers are for the undistorted form.", "Aligned by the mean electrostatic potential, HSE06's valence-band top lies 1.17 eV below r²SCAN's, and its conduction-band bottom 0.29 eV above r²SCAN's, whose gap is 8.66 eV with the supercell's settings. Unless it is said below, a deep level stays put while those edges move, so its depth changes by that edge's shift.", "At a charge of +1, its 2 nearest Al (at first 1.80 Å away) move about 0.2 Å outwards. At a charge of 0, with one unpaired electron and 53% of the atoms' spin on two Al, its 2 nearest Al (at first 1.80 Å away) move about 0.1 Å inwards. At a charge of −1, its 2 nearest Al (at first 1.80 Å away) move about 0.45 Å inwards.", "At a charge of 0 the defect can capture a hole from the valence-band top, which frees 6.98 eV. The atoms then move, by 2.6 amu^½ Å in mass-weighted distance, and give 2.65 eV to phonons, so the emission peaks at 4.33 eV. Of that relaxation, 0.75 eV is the correction for the cell's size, mostly for the ions' polarisation beyond it. The motion and its forces are only those within the cell. By the forces that set off that motion, the phonons' mean energy is 63 meV, and so the Huang–Rhys factor is 42. That makes the band 0.96 eV wide at half its height in the cold, and 1.05 eV at 300 K. The two states' parabolas cross 1.8 eV up, which is the classical barrier to capture without light. Any error in HSE06's gap passes into these energies. Stiff modes rule the phonons' mean energy, so the Huang–Rhys factor is a lower bound. In our tests in GaN, this method's emission peaks were 0.15 to 0.9 eV too low.", "F₂ is taken as no richer than at 1000 K and 1 bar, and all else is at 0 K. With the Fermi level less than 4.86 eV above the valence-band top, or less than 0.29 eV below the conduction-band bottom, its energy is below zero, so it would form until it had pushed the Fermi level back.", "HSE06 often makes so wide a gap too narrow, by a few tenths of an eV or, in the widest, by over 2 eV, so levels may lie further from one edge or both than is given, and one just inside the true gap may be missed. The edges' error also passes into the formation energies of charged states, and of those with a shallow or localised carrier.", "The remaining notes are on the crystal's structure and ground state.", "The crystal's relaxation began in space group P321 with 12 atoms in the primitive cell, and ended within 0.03 Å of the higher symmetry of space group Pm-3m.", "The crystal lies 10 meV per atom above another structure of this formula, a measured one (COD 1000467) in space group R-3c."]}, "run_times": {"this_property": ["Our DFT code, r²SCAN single point (4 atoms, 256 k-points): 4 s on 4 vCPUs (AMD EPYC).", "Our DFT code, HSE06 single point with band energies (4 atoms, 108 k-points, bands at 1 k-point): 4 s on 16 vCPUs (AMD EPYC).", "Our DFT code, r²SCAN single point with band energies (4 atoms, 500 k-points, bands at 4 k-points): 5 s on 4 vCPUs (AMD EPYC).", "Our DFT code, r²SCAN DFPT Γ-point phonons, permittivity and Born charges with their ground state (4 atoms, 256 k-points, further k-points of its own for the field's response): 6 s on 4 vCPUs (AMD EPYC).", "pydefect, finite-size charge corrections, 8 runs: 2 to 3 s each on 4 vCPUs (AMD EPYC), summing to 18 s.", "Its runs, timed or not, include those on the perfect crystal, and any on an element, but not those behind its hull of competing phases."]}}